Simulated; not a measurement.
{"formula": "Na5Sr3", "space_group": "P4/mmm", "property": "plasma frequency and Fermi velocity", "method": {"name": "r²SCAN", "program": "The DFT code and BoltzTraP2 26.3.1", "known_error": "In our tests on 28 metals, its plasma frequencies missed the measured ones by 13% in the median and were mostly too high, most of all in the magnets Fe and FeSn, at 1.7 and 2.6 times the measured."}, "notes": ["BoltzTraP2 interpolated the bands from 4965 irreducible k-points. The sums over the Fermi surface are at 300 K, without spin–orbit coupling. The plasma frequency is Drude's, unscreened. All electrons are taken to have one mean free path λ, which isn't calculated. Correlations that make electrons heavier are left out."], "values": {"plasma_frequency_eV": 3.93, "rms_fermi_velocity_1e5_m_per_s": 5.81, "resistivity_times_mean_free_path_1e-16_ohm_m2": 19.6, "lowest_plasma_frequency_eV": 3.88, "highest_plasma_frequency_eV": 3.96, "resistivity_times_mean_free_path_along_best_axis_1e-16_ohm_m2": 19.3, "resistivity_times_mean_free_path_along_worst_axis_1e-16_ohm_m2": 20.2}, "structure": {"cell": {"a": 4.288, "c": 19.532}, "sites": [["Na", "1a", 0, 0, 0], ["Na", "2g", 0, 0, 0.2092], ["Na", "2h", 0.5, 0.5, 0.1072], ["Sr", "1b", 0, 0, 0.5], ["Sr", "2h", 0.5, 0.5, 0.3422]], "relaxed_in": "r²SCAN", "starting_structure": "a calculated one from the Alexandria database"}, "ground_state": {"method": "r²SCAN", "program": "dft", "energy_above_hull_meV_per_atom": 15, "magnetic_order": "none"}, "notes_on_the_results": {"notes": ["The plasma frequency is 3.96 eV in the ab plane and 3.88 along c, with a root mean square of 3.93. On their own k-mesh, these sums have 0.79 states per eV and atom at the Fermi level.", "The resistivity times λ is 19.3 × 10⁻¹⁶ Ω m² in the ab plane and 20.2 along c, with a harmonic mean of 19.6.", "The remaining notes are on the crystal's structure and ground state.", "The crystal's relaxation began in space group Cmmm with 8 atoms in the primitive cell, and ended within 0.03 Å of the higher symmetry of space group P4/mmm."]}, "run_times": {"this_property": ["r²SCAN single point with band energies, 12 runs (8 atoms, 128 k-points): from 5 s (bands at 62 k-points) to 28 s (bands at 2,482 k-points) on 16 vCPUs, summing to 2.5 min.", "BoltzTraP2, band interpolation and Boltzmann transport, 5 runs (8 atoms, 10 bands): from 5 s (62 irreducible k-points) to 23 s (1,852 irreducible k-points) on 4 vCPUs (AMD EPYC), summing to 48 s.", "BoltzTraP2, band interpolation and Boltzmann transport (8 atoms, 10 bands, 4,965 irreducible k-points): 90 s on 32 vCPUs (AMD EPYC).", "Together these used 92 vCPU-minutes."]}}